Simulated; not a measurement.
{"formula": "Rb2MoF7", "space_group": "Pmn2_1", "property": "orbital make-up of the electronic states", "method": {"name": "r²SCAN+U (U = 2.7 eV on Mo), with Löwdin's projections of the states", "program": "our DFT code", "known_error": "In our tests on eleven compounds of Cr to Ni, VASP's U, which acts on other orbitals than our DFT code's, gave the d states 1 to 9 points more of the valence edge, in one made the lowest empty state another band's, and moved the d states' centre up by up to 0.4 eV and the anion's p down by up to 0.6 in the five where those were compared, while another choice of orbitals often changes a share by 10 to 60% of itself."}, "notes": ["Our DFT code projects the states on free atoms' orbitals, made orthogonal by Löwdin's method, and our own script averages over energy, so counts and shares are approximate.", "A shell's centre is the mean energy of the middle 80% of its filled states, over all its element's atoms, and its marks are the means around their 10% and 90% points. Its count includes its share of the bonds, so a formally empty shell has one too.", "What a shell has below the lowest energy that is counted, as in the 2s bands of N, O and F, is left out, so its count can be short.", "Energies are from the valence-band top, and states are counted down to −12 eV, or −17 for Rb 4p. A shell may have gaps between its marks, so its centre is a mean and needn't be a level. Weight in a distant band can pull a mark far out, and the centre too.", "The U lowers the filled states of the shell that it acts on and raises the empty ones, so these figures depend on its size.", "The shares of the highest filled and the lowest empty state are means over any states that are degenerate with them. Those within 0.3 eV can differ, since a flatter band nearby can outweigh that state.", "The rest of the states lies in shells that aren't named, such as most elements' outer s, or in no orbital, as between the atoms. Most metals' empty p shells aren't projected on, so their neighbours' counts and shares take in part of that weight.", "These states are calculated without spin–orbit coupling, which would split Rb 4p.", "The remaining notes are on the crystal's structure and ground state.", "The gap in r²SCAN+U may be too narrow, but a U on Mo or W can also open a gap in a crystal that is really a metal.", "r²SCAN+U can choose the wrong magnetic order, or give one to a crystal that really has none.", "A U can give moments to a compound with one d electron that really has none, as it does the metal SrVO₃, and VO₂, whose ions really pair.", "With a U, an order of the d orbitals can distort a crystal far more than it really does."], "caution": "The crystal's structure or ground state is in some doubt; see the notes after the results.", "values": {"filled_shells": {"Rb 4p": {"electrons_per_atom": 6.0, "centre_eV": -8.79, "lower_mark_eV": -8.9, "upper_mark_eV": -8.3}, "Mo 4d": {"electrons_per_atom": 3.1, "centre_eV": -5.28, "lower_mark_eV": -6.3, "upper_mark_eV": -0.1}, "F 2p": {"electrons_per_atom": 5.6, "centre_eV": -3.93, "lower_mark_eV": -5.9, "upper_mark_eV": -2.6}}, "shares_within_0.3_eV_of_the_valence_band_top_percent": {"Mo 4d": 54, "F 2p": 42, "the rest": 4}, "shares_within_0.3_eV_of_the_conduction_band_bottom_percent": {"Mo 4d": 69, "F 2p": 26, "the rest": 5}, "shares_of_the_highest_filled_state_percent": {"Mo 4d": 54, "F 2p": 43, "the rest": 3}, "shares_of_the_lowest_empty_state_percent": {"Mo 4d": 69, "F 2p": 25, "the rest": 6}, "other_spins_edge_below_the_valence_band_top_eV": 2.29, "other_spins_edge_above_the_conduction_band_bottom_eV": 0.63, "top_and_bottom_have_opposite_spins": false}, "structure": {"cell": {"a": 5.988, "b": 10.333, "c": 5.872}, "sites": [["Rb", "2a", 0, 0.0067, 0], ["Rb", "2a", 0, 0.3565, 0.496], ["Mo", "2a", 0, 0.7594, 0.494], ["F", "2a", 0, 0.9502, 0.5013], ["F", "4b", 0.1931, 0.6093, 0.4904], ["F", "4b", 0.2088, 0.8006, 0.7386], ["F", "4b", 0.218, 0.8019, 0.2597]], "relaxed_in": "r²SCAN+U (U = 2.7 eV on Mo)", "starting_structure": "a guess, made by putting other elements into another crystal's structure, and relaxing or resizing it with learned potentials"}, "ground_state": {"method": "r²SCAN+U", "program": "our DFT code", "energy_above_hull_meV_per_atom": 0, "magnetic_order": "ferromagnetic", "kind_of_order_is_decided_in_this_method": false}, "notes_on_the_results": {"notes": ["The highest energy at which Rb 4p holds most of the states is −8.51 eV, and the next band begins 2.00 eV above that.", "The remaining notes are on the crystal's structure and ground state.", "The crystal's structure is within 0.1 Å of space group Pmmn.", "The crystal's relaxation began in space group Pmmn with 20 atoms in the primitive cell, and didn't keep that symmetry.", "The magnetic order is undecided, since the lowest states are too close to rank with confidence.", "The electrons with a U may settle in several states, and this is the lowest that a search found in this cell."]}, "run_times": {"this_property": ["Our DFT code, r²SCAN+U single point with density of states (20 atoms, 75 k-points, 600-point k-mesh for the density of states, spin-polarised): 2.2 min on 16 vCPUs (Intel Xeon)."]}}